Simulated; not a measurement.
{"formula": "Rb2LiFeF6", "space_group": "R-3m", "property": "refractive index and optical absorption", "method": {"name": "r²SCAN+U by independent particles, moved to HSE06's gap, without excitons, local fields, phonons or spin–orbit coupling", "program": "dft", "known_error": "We have no test on magnets, and in our tests on 54 other crystals with direct gaps over 1.2 eV, it missed the refractive index measured below the gap by 3% on average."}, "notes": ["In a magnet one shift for all transitions is crude, and those within an ion's own shell, which colour many such crystals, are missing.", "The onsets share the error of HSE06's gap. In our tests on 44 magnetic insulators of 3d metals, HSE06 missed the measured gap, mostly an edge of absorption, by 0.7 eV on average, and was usually too wide.", "The remaining notes are on the crystal's structure and ground state.", "In our tests on five chlorides and bromides, the gap in r²SCAN with a U was up to 1.5 eV too narrow. We have tested no fluoride, whose gap may be several eV too narrow.", "r²SCAN+U can choose the wrong magnetic order, or give one to a crystal that really has none."], "caution": "The crystal's structure or ground state is in some doubt; see the notes after the results.", "values": {"refractive_index_at_long_wavelengths": 1.5, "electronic_permittivity": 2.24, "refractive_index_at_589_nm": 1.51, "birefringence_at_long_wavelengths": 0.005, "birefringence_at_589_nm": 0.006, "abbe_number": 62, "onset_of_direct_absorption_at_1_per_μm_eV": 5.75, "onset_above_band_gap_eV": 0.91, "onset_of_direct_absorption_at_10_per_μm_eV": 6.29, "direct_absorption_at_589_nm_per_μm": 0, "efficiency_of_an_ideal_solar_cell_0.5_μm_thick_by_direct_absorption_percent": 0.0}, "structure": {"cell": {"a": 5.869, "c": 28.662}, "sites": [["Rb", "6c", 0, 0, 0.1273], ["Rb", "6c", 0, 0, 0.2836], ["Li", "6c", 0, 0, 0.4038], ["Fe", "3a", 0, 0, 0], ["Fe", "3b", 0, 0, 0.5], ["F", "18h", 0.1502, 0.8498, 0.4585], ["F", "18h", 0.1587, 0.8413, 0.0386]], "relaxed_in": "r²SCAN+U (U = 2.5 eV on Fe)", "starting_structure": "a calculated one from the Materials Project"}, "ground_state": {"method": "r²SCAN+U", "program": "dft", "energy_above_hull_meV_per_atom": 0, "magnetic_order": "ferrimagnetic", "kind_of_order_is_decided_in_this_method": false}, "notes_on_the_results": {"notes": ["Every transition is moved up by 1.34 eV, which makes the least direct gap 4.84 eV, as in HSE06. That is also its band gap.", "The transition across r²SCAN+U's least direct gap, at Γ, is forbidden or nearly so: its Kane energy 2|p|²/m is under 0.01 eV. The first transition at that point whose mean Kane energy is 1 eV or more lies 1.52 eV higher.", "Direct absorption that is under 1 per μm, but can still matter in a thick piece, begins at the least direct gap of 4.84 eV.", "The polarisations' onsets lie close together: their spread, from where one reaches 1 per μm to where all do, is 0.06 eV.", "Up to 12 eV, the mean ε₂, smoothed, has peaks of 1.4 at 6.5 eV, 0.89 at 7.6 eV and 2.3 at 9.0 eV.", "The remaining notes are on the crystal's structure and ground state.", "The magnetic order is undecided, since the lowest states are too close to rank with confidence. Its opposed Fe moments are equal, as in an antiferromagnet, and it counts as ferrimagnetic only because no symmetry relates their sites."]}, "run_times": {"this_property": ["HSE06 single point with band energies (20 atoms, 25 k-points, bands at 4 k-points, spin-polarised): 58 s on 16 vCPUs (Intel Xeon).", "r²SCAN+U single point with independent-particle optics, 2 runs (20 atoms, 200 k-points, spin-polarised): 23 s (1 k-point for the optics, 45 empty bands) and 5.5 min (71 empty bands) on 16 vCPUs (AMD EPYC).", "Together these used 1.8 vCPU-hours."]}}